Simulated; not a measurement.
{"formula": "Sc4InSnC2", "space_group": "P-6m2", "property": "electric field gradients and quadrupole couplings", "method": {"name": "r²SCAN", "program": "dft", "known_error": "In our tests on 74 crystals, 83 quadrupole couplings of various elements lay typically 10% from the measured ones, and within 25% four times in five, though small ones can be far off."}, "notes": ["The gradients are for atoms at rest. Vzz is the tensor's principal value of largest size. A coupling is the size of eQVzz/h, for the isotope's tabulated quadrupole moment Q (Stone, IAEA, INDC(NDS)-0833, 2021). A site's number counts its element's sites in the structure's order.", "Spin–orbit coupling is left out, which can move the gradients at and beside In and Sn. In our tests it moved some heavy elements' by next to nothing, and Bi's in Bi₂Se₃ by over half."], "caution": "Some of these results are doubtful; see the notes after them.", "structure": {"cell": {"a": 3.364, "c": 15.009}, "sites": [["Sc", "2g", 0, 0, 0.3332], ["Sc", "2h", "1/3", "2/3", 0.171], ["In", "1a", 0, 0, 0], ["Sn", "1d", "1/3", "2/3", 0.5], ["C", "2i", "2/3", "1/3", 0.2536]], "relaxed_in": "r²SCAN", "starting_structure": "a calculated one from the Open Quantum Materials Database"}, "values": {"sites": {"Sc1": {"Vzz_1e21_V_per_m2": 1.5, "asymmetry": 0.0, "isotope": "45Sc", "quadrupole_coupling_size_MHz": 7.99, "highest_NQR_line_MHz": 1.71}, "Sc2": {"Vzz_1e21_V_per_m2": 1.1, "asymmetry": 0.0, "isotope": "45Sc", "quadrupole_coupling_size_MHz": 5.84, "highest_NQR_line_MHz": 1.25}, "In": {"Vzz_1e21_V_per_m2": -31.8, "asymmetry": 0.0, "Vzz_axis": "along c", "isotope": "115In", "quadrupole_coupling_size_MHz": 594, "highest_NQR_line_MHz": 98.9}, "Sn": {"Vzz_1e21_V_per_m2": -37.4, "asymmetry": 0.0}, "C": {"Vzz_1e21_V_per_m2": 0.49, "asymmetry": 0.0}}}, "ground_state": {"method": "r²SCAN", "program": "dft", "energy_above_hull_meV_per_atom": 3, "magnetic_order": "none"}, "notes_on_the_results": {"notes": ["By Löwdin's projections, In's p orbital along the axis of Vzz holds 1.19 electrons, and the two across it 0.61 each on average. These counts move charge from anions to cations, so they compare only between sites with like neighbours, and to about 0.03 electron. In our tests such counts followed large changes of a gradient, but not always those of about 10%.", "At Sc1, Sc2, Sn and C, a coarser mesh of k-points may change the gradient by up to a quarter, or by 0.04 × 10²¹ V/m² where it is small."]}, "run_times": {"this_property": ["r²SCAN single point with electric field gradients (8 atoms, 3,456 k-points): 14 s on 16 vCPUs (AMD EPYC).", "r²SCAN single point with electric field gradients (8 atoms, 1,805 k-points): 27 s on 4 vCPUs (AMD EPYC).", "r²SCAN single point (8 atoms, 900 k-points): 24 s on 4 vCPUs (AMD EPYC).", "Together these used 7.1 vCPU-minutes."]}}